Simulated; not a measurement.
{"material": "amorphous Hf₄₆Zr₃₅Si₁₉ oxide", "family": "amorphous high-κ oxides", "design": {"base": "Hf", "second": "Si", "second_percent": 19, "third": "Zr", "third_percent": 35, "fourth": null, "fourth_percent": 0, "nitrogen": 0}, "nominal_atomic_percent": {"Hf": 15.33, "O": 66.67, "Si": 6.33, "Zr": 11.67}, "method": "One cell of this glass, which learned potentials quenched from the melt and DFT then relaxed. One cell's values scatter about the glass's. Springs kept the hot anions from pairing. So fast a quench leaves more disorder than a real glass has, and the composition may really crystallise or unmix. VASP then calculated the cells in r²SCAN+rVV10 at one k-point, without spin. A cell counts as relaxed if no force is over 0.15 eV/Å. A learned potential proposes how the ions follow a strain or a field, and directions in which it slides are pinned. That can leave one cell's modulus a fifth too high. The moduli are Voigt's averages, an upper bound. Neighbours are counted within 1.32 times the cation's usual distance to its three nearest anions, and their means are over the cations. The mean bond length averages each kind of bond's median. The formation energy is from the elements' crystals and molecules, whose runs had their own cutoff and k-meshes, with no correction. The electrons' responses are plain r²SCAN's. The spectrum is of independent electrons on a finer mesh, with the empty bands raised by HSE06's shift. Tauc's line is fitted where α is 30,000 to 200,000 per cm, and no gap is given where it ends well below the cells' lowest transitions. The index is at 633 nm, from ε∞ in a finite field, with that spectrum's dispersion.", "check_against_measurements": {"summary": "Against measurements on dense films and bulk glasses of oxides and oxynitrides, this method's mean error, and its root-mean-square error in a change, were: density 1% low and 5% (45 cases); Young's modulus 18% low and 21% (29 cases); index 1% high and 3% (34 cases); dielectric constant κ 3% low and 37% (76 cases); Tauc gap 13% low and 23% (31 cases, and 1 with no value). Over amorphous materials of all sorts, they were 1% high and 2% for 50 bond lengths, and 1% high and 13% for 53 coordination numbers. No formation energy or thermal conductivity was compared.", "properties": {"density": {"bar": "met", "least_change_taken_as_resolved": "12%"}, "Young's modulus": {"bar": "missed, with an error in a change of 21% (23% among films), against a bar of 11% and 64% for predicting no change", "least_change_taken_as_resolved": "26%"}, "refractive index": {"bar": "missed, with an error in a change of 4.1% among films, against a bar of 3.5% and 19% for predicting no change", "least_change_taken_as_resolved": "7%"}, "dielectric constant κ": {"bar": "missed, with an error in a change of 37% (45% among films), against a bar of 15% and 90% for predicting no change", "least_change_taken_as_resolved": "57%"}, "Tauc gap": {"bar": "missed, with an error in a change of 23%, against a bar of 9% and 39% for predicting no change", "least_change_taken_as_resolved": "26%"}, "mean bond length": {"bar": "missed, with an error in a change of 2.7% among films, against a bar of 2% and 22% for predicting no change", "least_change_taken_as_resolved": "4%"}, "mean coordination number": {"bar": "missed, with an error in a change of 13% (15% among films), against a bar of 10% and 69% for predicting no change", "least_change_taken_as_resolved": "17%"}}}, "known_limit": "In the comparison with measurements, five of nine films with much La or Zr had a calculated κ of 1.6 to 1.8 times the measured one, though two of LaLuO₃ had a third too little. So a rise in κ that comes from adding either may not be real.", "atoms_in_the_cell": {"Hf": 15, "O": 66, "Si": 6, "Zr": 12}, "density_g_per_cm3": 6.565, "youngs_modulus_gpa": 129.667, "mean_coordination": 5.879, "mean_bond_length_angstrom": 2.052, "formation_energy_ev_per_atom": -3.539, "static_dielectric_constant": 15.907, "refractive_index": 2.012, "tauc_gap_ev": 5.288, "bulk_modulus_gpa": 109.115, "shear_modulus_gpa": 49.797, "electronic_dielectric_constant": 3.933, "hse06_gap_between_levels_at_gamma_ev": 5.321, "failures": [], "structure_from_the_learned_potential": {"cubic_cell_side_angstrom": 10.834, "positions_angstrom": {"Hf": [[4.069, 6.048, 1.408], [7.022, 6.835, 0.538], [0.905, 6.862, 6.331], [4.829, 9.656, 2.06], [4.163, 5.845, 8.759], [9.701, 8.376, 3.166], [9.144, 0.846, 8.719], [6.619, 8.606, 8.279], [1.85, 7.912, 3.396], [7.555, 3.374, 3.054], [3.826, 6.093, 5.481], [9.127, 9.241, 0.154], [3.714, 10.05, 9.179], [3.392, 9.784, 5.968], [4.902, 2.332, 4.768]], "O": [[4.725, 8.064, 5.276], [7.701, 3.293, 1.049], [8.466, 7.482, 7.775], [10.313, 7.651, 5.068], [10.45, 5.525, 6.934], [5.743, 2.97, 6.449], [7.755, 4.581, 7.145], [8.87, 3.936, 4.483], [10.474, 10.059, 9.636], [6.184, 9.639, 3.739], [8.227, 10.092, 7.962], [10.381, 2.781, 0.483], [1.882, 6.002, 4.496], [2.088, 10.407, 7.826], [2.994, 4.495, 2.117], [7.391, 2.05, 9.212], [8.33, 0.222, 10.54], [2.194, 8.226, 5.477], [5.527, 5.24, 0.289], [9.278, 10.018, 2.02], [6.457, 4.729, 4.756], [4.301, 8.97, 7.606], [3.067, 6.211, 10.396], [4.529, 3.88, 8.92], [7.088, 7.268, 4.305], [5.31, 5.638, 6.852], [0.62, 5.5, 9.883], [0.75, 3.165, 5.669], [8.48, 7.688, 1.647], [5.457, 7.707, 1.516], [0.236, 1.549, 8.901], [2.757, 6.197, 7.245], [10.144, 7.557, 10.299], [0.707, 1.073, 2.094], [5.619, 7.077, 9.175], [7.434, 8.497, 10.236], [9.598, 1.835, 6.826], [3.648, 0.613, 1.976], [6.956, 8.939, 6.254], [2.777, 7.624, 1.63], [3.293, 9.447, 3.506], [0.673, 9.478, 3.355], [7.148, 5.447, 2.411], [4.743, 6.16, 3.497], [4.465, 0.499, 5.359], [0.328, 7.281, 2.099], [5.361, 2.344, 0.203], [10.624, 10.382, 7.211], [1.814, 0.362, 5.371], [3.954, 1.187, 9.024], [2.158, 2.893, 8.072], [6.487, 0.019, 1.654], [5.842, 10.325, 8.912], [8.797, 9.723, 4.554], [7.979, 5.531, 10.077], [2.905, 2.255, 3.646], [9.055, 1.854, 2.697], [0.313, 3.53, 2.838], [4.539, 9.915, 0.132], [2.659, 2.934, 10.587], [0.298, 8.088, 7.774], [6.898, 1.706, 4.163], [3.682, 4.142, 5.139], [9.783, 3.921, 8.708], [1.872, 8.829, 9.699], [5.374, 3.112, 2.852]], "Si": [[6.226, 8.527, 4.904], [3.401, 2.689, 9.122], [6.357, 4.444, 6.41], [6.358, 5.969, 3.686], [10.496, 2.297, 2.011], [0.745, 9.543, 8.505]], "Zr": [[1.806, 3.918, 4.051], [0.887, 1.461, 6.901], [0.571, 3.375, 9.765], [6.329, 0.616, 10.48], [6.858, 3.718, 10.251], [9.504, 3.777, 6.31], [2.036, 0.329, 3.329], [7.849, 0.17, 3.231], [1.223, 7.177, 0.08], [9.574, 6.016, 8.873], [3.869, 2.624, 1.591], [9.193, 9.0, 6.525]]}}, "structure_relaxed_by_dft": {"cubic_cell_side_angstrom": 10.812, "positions_angstrom": {"Hf": [[4.051, 6.046, 1.41], [6.991, 6.838, 0.513], [0.908, 6.827, 6.331], [4.823, 9.64, 2.064], [4.158, 5.853, 8.75], [9.663, 8.343, 3.167], [9.122, 0.87, 8.701], [6.603, 8.6, 8.264], [1.832, 7.892, 3.408], [7.536, 3.376, 3.022], [3.824, 6.083, 5.478], [9.114, 9.239, 0.154], [3.712, 10.019, 9.159], [3.394, 9.753, 5.949], [4.896, 2.326, 4.749]], "O": [[4.73, 8.037, 5.265], [7.669, 3.281, 1.02], [8.439, 7.467, 7.772], [10.317, 7.622, 5.043], [10.394, 5.525, 6.918], [5.717, 2.954, 6.448], [7.732, 4.559, 7.151], [8.848, 3.944, 4.467], [10.462, 10.045, 9.619], [6.187, 9.616, 3.731], [8.224, 10.072, 7.963], [10.36, 2.766, 0.459], [1.878, 5.981, 4.509], [2.096, 10.373, 7.806], [2.983, 4.487, 2.123], [7.368, 2.042, 9.174], [8.328, 0.248, 10.529], [2.191, 8.199, 5.48], [5.5, 5.234, 0.288], [9.26, 9.997, 2.029], [6.435, 4.715, 4.751], [4.305, 8.923, 7.593], [3.053, 6.194, 10.378], [4.547, 3.884, 8.91], [7.094, 7.246, 4.3], [5.301, 5.634, 6.855], [0.607, 5.482, 9.859], [0.743, 3.162, 5.654], [8.451, 7.68, 1.635], [5.437, 7.693, 1.526], [0.253, 1.537, 8.869], [2.75, 6.191, 7.249], [10.115, 7.543, 10.28], [0.716, 1.078, 2.084], [5.617, 7.078, 9.201], [7.412, 8.517, 10.22], [9.577, 1.814, 6.798], [3.649, 0.6, 1.982], [6.954, 8.923, 6.249], [2.755, 7.608, 1.635], [3.293, 9.412, 3.523], [0.668, 9.464, 3.352], [7.127, 5.437, 2.392], [4.729, 6.149, 3.497], [4.471, 0.486, 5.33], [0.31, 7.265, 2.106], [5.337, 2.332, 0.19], [10.615, 10.355, 7.193], [1.824, 0.352, 5.362], [3.933, 1.182, 9.007], [2.167, 2.915, 8.046], [6.473, 0.022, 1.654], [5.822, 10.313, 8.885], [8.783, 9.704, 4.56], [7.95, 5.521, 10.049], [2.909, 2.246, 3.639], [9.035, 1.858, 2.68], [0.301, 3.541, 2.817], [4.53, 9.881, 0.134], [2.663, 2.948, 10.562], [0.291, 8.064, 7.758], [6.882, 1.719, 4.147], [3.682, 4.135, 5.127], [9.761, 3.891, 8.671], [1.871, 8.802, 9.679], [5.365, 3.112, 2.832]], "Si": [[6.23, 8.508, 4.896], [3.409, 2.694, 9.097], [6.336, 4.426, 6.407], [6.346, 5.954, 3.675], [10.476, 2.298, 1.991], [0.753, 9.519, 8.49]], "Zr": [[1.804, 3.91, 4.033], [0.888, 1.451, 6.88], [0.58, 3.37, 9.726], [6.322, 0.612, 10.461], [6.819, 3.716, 10.198], [9.487, 3.765, 6.288], [2.033, 0.313, 3.322], [7.839, 0.173, 3.229], [1.205, 7.154, 0.091], [9.539, 6.003, 8.853], [3.853, 2.618, 1.58], [9.18, 8.983, 6.519]]}}, "run_times": ["melt and quench on the learned potential PET-MAD-S 1.6 (with VASP's single points, to correct its pressure), 6 runs (99 to 102 atoms): 3,474 to 5,646 s each on 4 vCPUs (Intel Xeon).", "r²SCAN+rVV10 relaxation in VASP, 6 runs (99 to 102 atoms): 346 to 2,097 s each on 16 vCPUs (AMD EPYC).", "r²SCAN response to a field in VASP, 4 runs (99 to 102 atoms): 1,687 to 2,616 s each on 16 vCPUs (AMD EPYC).", "r²SCAN+rVV10 force constants in VASP, 4 runs (99 to 102 atoms): 596 to 861 s each on 16 vCPUs (AMD EPYC, Intel Xeon).", "r²SCAN+rVV10 elastic constants in VASP, 6 runs (99 to 102 atoms): 692 to 1,069 s each on 16 vCPUs (AMD EPYC, Intel Xeon).", "HSE06 levels in VASP, 4 runs (99 to 102 atoms): 218 to 275 s each on 16 vCPUs (AMD EPYC).", "r²SCAN optical spectrum in VASP, 4 runs (99 to 102 atoms): 406 to 1,199 s each on 16 vCPUs (AMD EPYC, Intel Xeon)."]}